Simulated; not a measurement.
{"formula": "Nb5Si3", "space_group": "P6_3/mcm", "property": "core-level shift in X-ray photoemission", "of": {"line": "Si 2p", "reference": "silicon, in space group 227"}, "method": {"name": "r²SCAN without spin–orbit coupling, with a core electron lifted to the Fermi level on one atom in a supercell of 96 atoms, and the valence electrons relaxed (ΔSCF). Our own script subtracts the reference crystal's result", "program": "VASP 6.6.1, with our DFT code and pydefect 0.10.1 for a charged supercell's images", "known_error": "In our tests on 43 lines of metals it missed the measured shifts by 0.3 eV on average, and Pd's and Pt's in intermetallics were about 0.6 too high."}, "notes": ["The reference is counted from its valence band's top, so the shift is higher than it would be from its Fermi level, by up to its gap. The reference's hole is corrected for its periodic images, and that is subtracted with it.", "A positive shift is a higher binding energy than the reference's. The initial-state part is from the level's depth in the ground state, and the screening part is positive where the hole is screened less well than in the reference. Satellites, vibrations and surfaces are left out.", "The level's depth is from the crystal's own cell, and the screening part from two runs of the supercell with the same settings, with the hole and without. There the hole's atom is a species of its own, and the others may have softer PAW files.", "The reference was calculated at its measured structure.", "The remaining notes are on the crystal's structure and ground state.", "A real form can lie above another if it is made at high pressure or temperature. DFT can also misrank two forms, as r²SCAN puts rutile above anatase, and hcp Co above bcc."], "values": {"binding_energy_from_the_fermi_level_eV": 98.49, "binding_energy_shift_eV": -0.3, "initial_state_part_eV": -0.09, "screening_part_eV": -0.21, "counted_from": "the Fermi level", "reference_counted_from": "the valence band's top"}, "structure": {"cell": {"a": 7.557, "c": 5.25}, "sites": [["Nb", "4d", "1/3", "2/3", 0], ["Nb", "6g", 0.2506, 0, 0.25], ["Si", "6g", 0.607, 0, 0.25]], "relaxed_in": "r²SCAN", "starting_structure": "a calculated one from the Materials Project"}, "ground_state": {"method": "r²SCAN", "program": "our DFT code", "energy_above_hull_meV_per_atom": 107, "magnetic_order": "none"}, "notes_on_the_results": {"notes": ["The remaining notes are on the crystal's structure and ground state.", "The crystal lies 107 meV per atom above another structure of this formula, a measured one (COD 1528784) in space group I4/mcm."]}, "run_times": {"this_property": ["Our DFT code, r²SCAN DFPT permittivity and Born charges with their ground state (2 atoms, 9×9×9 k-mesh, further k-points of its own for the field's response): 3 s on 4 vCPUs (AMD EPYC).", "pydefect, image-charge correction: 2 s on 4 vCPUs (AMD EPYC).", "Its runs, timed or not, include those on its reference."]}}